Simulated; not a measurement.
{"formula": "La2RhGa", "space_group": "P2_1/m", "property": "orbital make-up of the electronic states", "method": {"name": "r²SCAN, with Löwdin's projections of the states", "program": "our DFT code", "known_error": "In our tests on 61 crystals, our DFT code and VASP agreed within 0.05 eV on a centre and 1 point on a share nine times in ten, but another choice of orbitals often changes a share by 10 to 60% of itself, and typically moves a centre by 0.1 eV, or by 0.3 for an early metal's d and 0.7 for a metal's p."}, "notes": ["Our DFT code projects the states on free atoms' orbitals, made orthogonal by Löwdin's method, and our own script averages over energy, so counts and shares are approximate.", "A shell's centre is the mean energy of the middle 80% of its filled states, over all its element's atoms, and its marks are the means around their 10% and 90% points. Its count includes its share of the bonds, so a formally empty shell has one too.", "Energies are from the Fermi level, and states are counted down to −12 eV, or −17 for La 5d, Ga 4s and Ga 4p. A shell may have gaps between its marks, so its centre is a mean and needn't be a level. Weight in a distant band can pull a mark far out, and the centre too.", "Densities of states are of both spins, and are converged to about 5%, except beside narrow peaks and in dips. Those at the Fermi level are averaged over about 0.1 eV, so beside a steep edge they take in its tail.", "The rest of the states lies in shells that aren't named, such as most elements' outer s, or in no orbital, as between the atoms. Most metals' empty p shells aren't projected on, so their neighbours' counts and shares take in part of that weight.", "The d shell of La is wide enough to take in part of the neighbours' states, so its weight in the filled states and at the Fermi level can be too high.", "The f shell of La is empty in the free atom, so its count is mixed in from other states, and its weight in the filled states and at the Fermi level depends much on the projection."], "structure": {"cell": {"a": 6.331, "b": 3.978, "c": 8.92, "beta": 110.98}, "sites": [["La", "2e", 0.1878, 0.25, 0.4075], ["La", "2e", 0.7228, 0.25, 0.9522], ["Rh", "2e", 0.1125, 0.25, 0.7922], ["Ga", "2e", 0.6529, 0.25, 0.2871]], "relaxed_in": "r²SCAN", "starting_structure": "a calculated one from the Alexandria database"}, "values": {"filled_shells": {"La 5d": {"electrons_per_atom": 2.1, "centre_eV": -1.86, "lower_mark_eV": -4.6, "upper_mark_eV": -0.3}, "La 4f": {"electrons_per_atom": 0.2, "centre_eV": -1.64, "lower_mark_eV": -3.2, "upper_mark_eV": -0.2}, "Rh 4d": {"electrons_per_atom": 8.3, "centre_eV": -2.55, "lower_mark_eV": -3.2, "upper_mark_eV": -1.8}, "Ga 4s": {"electrons_per_atom": 1.2, "centre_eV": -6.16, "lower_mark_eV": -6.7, "upper_mark_eV": -2.8}, "Ga 4p": {"electrons_per_atom": 2.0, "centre_eV": -1.77, "lower_mark_eV": -3.2, "upper_mark_eV": -0.3}}, "states_at_the_fermi_level_per_eV_per_atom": 0.74, "mean_states_per_eV_per_atom_in_ranges_from_the_fermi_level": {"−1.5 to 0 eV": 0.66, "−0.3 to 0 eV": 0.68, "0 to 0.3 eV": 0.75, "0 to 1.5 eV": 0.99}, "shares_at_the_fermi_level_percent": {"La 5d": 49, "Ga 4p": 21, "Rh 4d": 8, "La 4f": 6, "Ga 4s": 2, "the rest": 13}, "states_at_the_fermi_level_per_eV_per_atom_of_its_element": {"La 5d": 0.73, "La 4f": 0.094, "Rh 4d": 0.24, "Ga 4s": 0.065, "Ga 4p": 0.63}}, "ground_state": {"method": "r²SCAN", "program": "our DFT code", "energy_above_hull_meV_per_atom": 39, "magnetic_order": "none"}, "notes_on_the_results": {"notes": ["Within 1.5 eV of the Fermi level the density of states, per eV and atom and averaged over about 0.1 eV, is highest (1.25) at +0.50 eV. Within 1.5 eV of the Fermi level it is lowest (0.16) at the lower end of that range."]}, "run_times": {"this_property": ["Our DFT code, r²SCAN single point with density of states (8 atoms, 270 k-points, 1,496-point k-mesh for the density of states): 37 s on 16 vCPUs (AMD EPYC)."]}}